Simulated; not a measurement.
{"film": "amorphous SnO₂", "guest": "V", "method": "Plane-wave PAW DFT in our DFT code, at Γ, in fixed periodic cells with one added atom of the guest. Many starts were proposed by a learned potential, and r²SCAN found every structure here, with a cutoff of 330 eV, coarse grids and a held total spin. Energies are single points at those structures, with a free spin and the program's search for lower electronic states, in r²SCAN, r²SCAN+rVV10 and PBEsol at 570 eV, and in HSE06 and DD-PBE0 at 510 eV. (The cutoffs are smooth, and the program's warnings quote their upper ends, 10% higher.) Another method may prefer another site, spin or path than r²SCAN's. DD-PBE0 is PBE0 with 1/ε∞ of exact exchange, here 0.23. A full shell with a wide gap was tested for a magnetic state only in r²SCAN. There is no spin–orbit coupling, and no thermal or zero-point term. A cell's highest filled and lowest empty Kohn–Sham levels are given where they lie at the guest, shifted for its images, which can put them outside the gap.", "cells": "The film is modelled by 6 periodic cells, with no surface, which were chosen from 8 for a low energy and a wide gap. First the learned potential PET-MAD-S 1.6 quenched them from the melt at a median rate of about 60 K/ps, with springs to keep hot anions from pairing. r²SCAN, in an earlier build of our DFT code, then aged each by keeping whichever of over 100 local disturbances lowered it, and r²SCAN+rVV10 relaxed it to zero stress. This record uses 2 of them.", "check_against_measurements": "We found no measured energy of solution or charge level to check these against. Ten ions' bonds in silica, two silicate glasses and As₂Se₃ were a mean of 3.7% from those in X-ray absorption, and mostly too long, which missed our mark of 3%. The measured ions have compensating charges nearby, which these lack, and six are in a glass of another composition.", "known_errors": "Cells scatter by a median 0.14 eV, and in 10 trials another seed's first search moved the stablest energy by a mean of 0.15 eV (each about 6% of a typical one), and at worst by 0.65 eV. In cells four times as large, 9 energies at charge +1 moved by a mean of 0.02 eV (about 1%), 16 at +2 by 0.10 eV (2%), and 10 at higher charges by 0.25 eV (5%), and at worst by 0.53 eV. About a tenth of charged sites have a potential that is centred away from the guest, and can be further off. VASP's r²SCAN, at the same structures, differed from 21 energies of solution by a mean of 0.04 eV (1.5%). A search twice as hard found a site over 0.1 eV lower for 16 of 81 charges, and ended that much higher for 3. Real films have rarer and deeper sites, and other defects, than a few small cells do, and their density may differ.", "film_alone": {"atoms_in_a_cell": {"O": 70, "Sn": 35}, "density_g_per_cm3": 6.86, "r²SCAN_permittivity_at_Γ_as_a_median_of_three_cells": {"static": 14.66, "optical": 4.26}, "gap_at_Γ_eV": {"r²SCAN": 1.22, "r²SCAN+rVV10": 1.19, "PBEsol": 0.62, "HSE06": 2.26, "DD-PBE0": 2.8}}, "definitions": "An energy of solution is that of moving one atom from its own crystal (bcc V, relaxed in each semilocal method on a dense mesh), or from the vacuum, to the lowest site found in a cell. Any electrons go to or from the middle of that method's gap. A real contact sets another Fermi level, and each eV higher adds the charge × 1 eV, so a negative energy needn't mean that the metal dissolves. A charge is the whole cell's, and needn't be the guest's oxidation state. Its images are corrected by Kumagai and Oba's scheme. Charges from 0 to +5 were tried. A learned potential relaxed over 100 starts in a cell, in its voids and its bonds, and at each charge r²SCAN relaxed the lowest few and some others. In cell 2 r²SCAN also started from low sites found there for Ta. The guest replaces no atom, so a slow reaction with the film could end lower. A charge has values only if r²SCAN leaves no loose electron, hole or spin in the film in at least half of the cells, though the film's own bonds may take up or give a pair of electrons. A level under 0 or over the gap lies in a band. Two of the film's atoms count as bonded up to 0.33 Å over their covalent radii's sum, unless both are Si, Ge, B or P and they share two or more N, O or C neighbours. A bond is listed as broken or made only if their distance also changes by over 0.5 Å, and a metal's contacts with metals, Si or Ge aren't listed.", "stablest_charge_at_mid-gap": {"r²SCAN": "+5", "r²SCAN+rVV10": "+5", "PBEsol": "+5", "HSE06": "+5", "DD-PBE0": "+5"}, "its_mean_energy_of_solution_eV": {"from_its_crystal": {"r²SCAN": -9.33, "r²SCAN+rVV10": -9.48, "PBEsol": -9.29}, "from_the_free_atom": {"r²SCAN": -13.98, "r²SCAN+rVV10": -14.39, "PBEsol": -15.26, "HSE06": -14.56, "DD-PBE0": -14.65}}, "references'_moments_μB": {"the_free_atom": 5.0}, "methods_agree_on": {"the_sign_from_its_crystal": true, "the_sign_from_the_free_atom": true}, "by_charge": {"+5": {"mean_from_its_crystal_eV": {"r²SCAN": -9.33, "r²SCAN+rVV10": -9.48, "PBEsol": -9.29}, "mean_from_the_free_atom_eV": {"r²SCAN": -13.98, "r²SCAN+rVV10": -14.39, "PBEsol": -15.26, "HSE06": -14.56, "DD-PBE0": -14.65}, "r²SCAN_lowest_sites": {"cell 2": {"from_its_crystal_eV": -10.35, "charge_correction_in_that_eV": 1.57, "film's_bonds_changed": {"broken": {"Sn–O": 27}, "made": {"Sn–O": 23}}, "neighbours_Å": "O 1.68, O 1.79, O 1.83, O 1.88, O 1.90", "guest's_Bader_charge_e": 2.35, "cell's_moment_μB": 0, "atoms_within_3.6_Å_of_the_guest_xyz": "O 0.53 1.46 0.64; O 0.30 0.18 -1.75; O 0.98 -1.50 0.40; O -0.89 -0.60 1.54; O -1.80 0.29 -0.51; O -1.70 -2.46 -0.20; O 2.78 -0.23 -1.21; Sn -0.51 -2.60 1.51; Sn -1.59 0.59 -2.56; Sn -1.07 2.84 0.88; Sn 2.34 -2.21 -0.99; O -2.18 1.83 2.07; O -1.18 3.19 -1.06; Sn -2.67 -0.03 2.38"}}}}, "charges_with_no_value": {"0": "In r²SCAN an electron lies in the film, away from the guest, in most or all of the cells.", "+1": "In r²SCAN an electron lies in the film, away from the guest, in most or all of the cells.", "+2": "In r²SCAN an electron lies in the film, away from the guest, in most or all of the cells.", "+3": "In r²SCAN an electron lies in the film, away from the guest, in most or all of the cells.", "+4": "In r²SCAN an electron lies in the film, away from the guest, in most or all of the cells."}, "notes_on_the_results": {"doubts": ["The search found the cell lower at mid-gap at charge +4, which has no value."]}, "run_times": ["the guest's starting places, by geometry alone, 2 runs: 5 to 6 s each on 4 vCPUs (AMD EPYC 9755).", "relaxations with a learned potential, and not DFT, 24 runs (106 atoms): 3 to 18 s each on one shared H100.", "relaxations at each charge, in r²SCAN at the searches' cutoff, in our DFT code, 2 runs (106 atoms): 85 to 92 s each on one H100.", "relaxations at each charge, in r²SCAN at the searches' cutoff, in our DFT code, 3 runs (106 atoms): 2 to 179 s each on 4 vCPUs (AMD EPYC 9755).", "single points in r²SCAN, then r²SCAN+rVV10, then PBEsol, with the search for lower states, in our DFT code, 4 runs (105 to 106 atoms): 126 to 305 s each on 8 vCPUs (AMD EPYC, AMD EPYC 9755).", "single points in HSE06, then DD-PBE0, with the search for lower states, in our DFT code, 2 runs (105 atoms): 25 to 34 s each on one H200.", "relaxations of the film with the guest taken out, in r²SCAN at the searches' cutoff, in our DFT code, 2 runs (105 atoms): 155 to 169 s each on 4 vCPUs (AMD EPYC 9755).", "single points in r²SCAN, with the search for lower states, in our DFT code, 2 runs (105 atoms): 48 to 77 s each on 8 vCPUs (AMD EPYC 9755).", "single points in HSE06, then DD-PBE0, with the search for lower states, in our DFT code, 2 runs (106 atoms): 28 to 29 s each on one H100.", "the free atom in r²SCAN, in our DFT code (1 atoms): 92 s on 8 vCPUs (AMD EPYC).", "the free atom in r²SCAN+rVV10, in our DFT code (1 atoms): 97 s on 8 vCPUs (AMD EPYC).", "the free atom in PBEsol, in our DFT code (1 atoms): 85 s on 8 vCPUs (AMD EPYC).", "the free atom in HSE06, in our DFT code (1 atoms): 114 s on 8 vCPUs (AMD EPYC).", "the free atom in DD-PBE0, in our DFT code (1 atoms): 277 s on 8 vCPUs (AMD EPYC 9755).", "the guest's own crystal, relaxed in r²SCAN, in our DFT code (1 atoms): 15 s on 8 vCPUs (AMD EPYC).", "the guest's own crystal, relaxed in r²SCAN+rVV10, in our DFT code (1 atoms): 14 s on 8 vCPUs (AMD EPYC).", "the guest's own crystal, relaxed in PBEsol, in our DFT code (1 atoms): 9 s on 8 vCPUs (AMD EPYC)."]}